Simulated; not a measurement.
{"formula": "Ba5Pt2Au2", "space_group": "Cmce", "property": "orbital make-up of the electronic states", "method": {"name": "r²SCAN, with Löwdin's projections of the states", "program": "our DFT code", "known_error": "In our tests on 61 crystals, our DFT code and VASP agreed within 0.05 eV on a centre and 1 point on a share nine times in ten, but another choice of orbitals often changes a share by 10 to 60% of itself, and typically moves a centre by 0.1 eV, or by 0.3 for an early metal's d and 0.7 for a metal's p."}, "notes": ["Our DFT code projects the states on free atoms' orbitals, made orthogonal by Löwdin's method, and our own script averages over energy, so counts and shares are approximate.", "A shell's centre is the mean energy of the middle 80% of its filled states, over all its element's atoms, and its marks are the means around their 10% and 90% points. Its count includes its share of the bonds, so a formally empty shell has one too.", "Energies are from the Fermi level, and states are counted down to −12 eV, or −17 for Ba 5p. A shell may have gaps between its marks, so its centre is a mean and needn't be a level. Weight in a distant band can pull a mark far out, and the centre too.", "Densities of states are of both spins, and are converged to about 5%, except beside narrow peaks and in dips. Those at the Fermi level are averaged over about 0.1 eV, so beside a steep edge they take in its tail.", "The rest of the states lies in shells that aren't named, such as most elements' outer s, or in no orbital, as between the atoms. Most metals' empty p shells aren't projected on, so their neighbours' counts and shares take in part of that weight.", "The empty d shell of Ba is projected on for the shares, and not for the counts.", "The d shell of Ba is wide enough to take in part of the neighbours' states, so its weight at the Fermi level can be too high.", "These states are calculated without spin–orbit coupling, which would split Au 5d, Ba 5p and Pt 5d."], "values": {"filled_shells": {"Ba 5p": {"electrons_per_atom": 6.0, "centre_eV": -14.17, "lower_mark_eV": -14.6, "upper_mark_eV": -13.8}, "Pt 5d": {"electrons_per_atom": 9.5, "centre_eV": -2.72, "lower_mark_eV": -3.2, "upper_mark_eV": -2.1}, "Au 5d": {"electrons_per_atom": 9.9, "centre_eV": -4.67, "lower_mark_eV": -4.8, "upper_mark_eV": -4.5}}, "states_at_the_fermi_level_per_eV_per_atom": 0.46, "mean_states_per_eV_per_atom_in_ranges_from_the_fermi_level": {"−1.5 to 0 eV": 0.3, "−0.3 to 0 eV": 0.48, "0 to 0.3 eV": 0.53, "0 to 1.5 eV": 0.95}, "shares_at_the_fermi_level_percent": {"Ba 5d": 64, "Pt 5d": 4, "Au 5d": 1, "the rest": 31}, "states_at_the_fermi_level_per_eV_per_atom_of_its_element": {"Ba 5d": 0.54, "Pt 5d": 0.08, "Au 5d": 0.021}}, "structure": {"cell": {"a": 16.552, "b": 8.58, "c": 8.549}, "sites": [["Ba", "4a", 0, 0, 0], ["Ba", "16g", 0.132, 0.1671, 0.3363], ["Pt", "8f", 0, 0.1249, 0.6235], ["Au", "8d", 0.2018, 0, 0]], "relaxed_in": "r²SCAN", "starting_structure": "a calculated one from the Alexandria database"}, "ground_state": {"method": "r²SCAN", "program": "our DFT code", "energy_above_hull_meV_per_atom": 14, "magnetic_order": "none"}, "notes_on_the_results": {"notes": ["Within 1.5 eV of the Fermi level the density of states, per eV and atom and averaged over about 0.1 eV, is highest (1.30) at +0.90 eV. Unaveraged, it is under 0.002, as in a gap or a very light band, from about −1.48 to −0.78 eV."]}, "run_times": {"this_property": ["Our DFT code, r²SCAN single point with density of states, 2 runs (18 atoms, 100 k-points, 648-point k-mesh for the density of states): 64 s to 1.7 min each on 16 vCPUs (AMD EPYC).", "Of these, the runs added for the analysis of the shells (methods run: r²SCAN) used 17 vCPU-minutes.", "Of these, the runs added for the analysis of the Fermi level (methods run: r²SCAN) used 27 vCPU-minutes.", "A calculation may also rest on runs that weren't added for it."]}}